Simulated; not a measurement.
{"material": "In(101) on HfO₂(001) (baddeleyite structure)", "family": "metal films on oxides and halides", "design": {"metal": "In(101)", "substrate": "HfO2(001)"}, "interface": "In(101) on HfO₂(001) (baddeleyite structure)", "metal_structure": "body-centred tetragonal", "model": "A clean film on a clean face, at 0 K. It is strained to a common cell with at least six of its atoms to a layer, and never to a smaller one or a multiple of that, even where the two lattices match, so it usually meets the face at many different sites. The work of adhesion is the work to part them, or twice the metal's surface energy if that is less. The contact angle follows from it by the Young–Dupré equation.", "method": "r²SCAN+rVV10 with PAW at 450 eV, in the DFT code. The learned potential PET-MAD searched for the face's reconstruction and the film's placing, and DFT relaxed the lowest that it found, with the ceramic's lower half held and the film's outer layers rigid. There is no dipole correction. Each material's crystal and surface energy, and an insulator's band edges, were calculated once beforehand, and aren't among this design's timed runs.", "check_against_measurements": {"summary": "The work of adhesion was compared with published wetting, mostly read at second hand (Harding 1970, Ogino 1973, Li 1992, Gladkikh 2015, and others). Nearly all is of liquid drops, whose works were divided by 0.78, the median ratio of the liquids' measured tensions to the calculated surface energies. On 46 pairs, changes were 0.73 J/m² off, against 0.84 for predicting none, but changes of substrate alone were no better than predicting none, and Fe, Co and Ni on silica came out about 1 J/m² too low. So the least change is supported only for a change of metal. A single contact angle, fitted to all pairs, does better, at 0.60. Pairs that reacted in the laboratory were left out, though some are allowed here, such as Ti on MgO. The angle was not scored, and the height and the barrier are unchecked. Three pairs that were found later, on Y₂O₃ and BaTiO₃, were missed by 0.4 to 0.6 J/m², and leave those figures nearly as they are. Only 16 of the listed crystals were compared, so the rest are unchecked, as are films of Sb, Bi and compounds.", "properties": {"work of adhesion": {"bar": "missed, with an error in a change of 0.73 J/m² where at most 0.45 was allowed, and 73% of signs right where 80% were needed", "least_change_taken_as_resolved": "0.8 J/m²"}}, "failed": {"a work of adhesion's change between two substrates": "an error in a change of 0.68 J/m², against a bar of 0.45 and 0.60 for predicting no change"}}, "known_limit": "The work to part is the strained film's, while the metal's surface energy is the unstrained one. The contact angle, the cap on the work of adhesion and any interface energy therefore mix the two, and may be biased where the strain changes the film's area by over 5%, as it does in this cell. The size of that bias wasn't calculated.", "caution": "Some of these results are doubtful; see the notes after them.", "work_of_adhesion_J_per_m2": 0.67, "work_to_part_J_per_m2": 0.67, "work_to_part_before_sides_relax_J_per_m2": 0.92, "work_to_part_by_PET_MAD_J_per_m2": 0.43, "given_back_as_sides_relax_J_per_m2": {"film": 0.11, "ceramic": 0.13}, "contact_angle_degrees": 72, "metal_surface_energy_J_per_m2": 0.52, "ceramic_surface_energy_mean_of_both_faces_J_per_m2": 2.01, "first_layer_above_highest_ceramic_atom_angstrom": 2.22, "first_layer_to_nearest_ceramic_atom": {"In–O": {"least_angstrom": 2.3, "mean_angstrom": 2.81, "film_atoms": 15, "film_atoms_near_the_least": 8, "near_means_within_angstrom": 0.35}, "In–Hf": {"least_angstrom": 3.04, "mean_angstrom": 3.6, "film_atoms": 15, "film_atoms_near_the_least": 7, "near_means_within_angstrom": 0.35}}, "in_the_top_angstrom_of_a_cell_of_the_bare_face": "2 O and 1 Hf", "area_angstrom2": 132.0, "film_principal_strains": [-0.0212, -0.0536], "angle_as_laid_between_film_shortest_in_plane_bond_and_face_shortest_repeat_degrees": 41.1, "k_mesh": [2, 2, 1], "electron_barrier_with_HSE06_edges_eV": 1.38, "ceramic_HSE06_gap_on_its_mesh_eV": 5.71, "barrier_range_over_the_middle_atoms_eV": 0.56, "barrier_definition": "The bulk's HSE06 conduction edge, lined up on the electrostatic potential at the slab's middle atoms, less the slab's r²SCAN+rVV10 Fermi level. The range is the span of those atoms' line-ups. That span is between single sites of a thin, relaxed slab, and isn't the mean's error. In 173 test designs the innermost atoms alone moved the mean by at most about 0.25 eV.", "bulk_HSE06_and_r2SCAN_edges_seconds_on_16_CPUs": 60, "crystals": ["HfO₂ is indexed in P21/c, with a = 5.092 Å, b = 5.184 Å, c = 5.259 Å, β = 99.3°, as DFT relaxed it."], "structure_relaxed_by_PET_MAD": {"cell_angstrom": [[-10.185, 5.184, 0.0], [-5.092, -10.368, 0.0], [0.0, 0.0, 32.034]], "elements": ["O", "O", "O", "O", "O", "O", "O", "O", "O", "O", "Hf", "Hf", "Hf", "Hf", "Hf", "Hf", "Hf", "Hf", "Hf", "Hf", "O", "O", "O", "O", "O", "O", "O", "O", "O", "O", "O", "O", "O", "O", "O", "O", "O", "O", "O", "O", "Hf", "Hf", "Hf", "Hf", "Hf", "Hf", "Hf", "Hf", "Hf", "Hf", "O", "O", "O", "O", "O", "O", "O", "O", "O", "O", "O", "O", "O", "O", "O", "O", "O", "O", "O", "O", "Hf", "Hf", "Hf", "Hf", "Hf", "Hf", "Hf", "Hf", "Hf", "Hf", "O", "O", "O", "O", "O", "O", "O", "O", "O", "O", "O", "O", "O", "O", "O", "O", "O", "O", "O", "O", "Hf", "Hf", "Hf", "Hf", "Hf", "Hf", "Hf", "Hf", "Hf", "Hf", "O", "O", "O", "O", "O", "O", "O", "O", "O", "O", "In", "In", "In", "In", "In", "In", "In", "In", "In", "In", "In", "In", "In", "In", "In", "In", "In", "In", "In", "In", "In", "In", "In", "In", "In", "In", "In", "In", "In", "In", "In", "In", "In", "In", "In", "In", "In", "In", "In", "In", "In", "In", "In", "In", "In", "In", "In", "In", "In", "In", "In", "In", "In", "In", "In", "In", "In", "In", "In", "In"], "positions_angstrom": [[-8.697, -3.67, 5.5], [-8.697, 1.514, 5.5], [-3.605, -3.67, 5.5], [-3.605, 1.514, 5.5], [-13.789, -3.67, 5.5], [-6.39, -1.018, 5.854], [-11.482, -6.201, 5.854], [-1.298, -1.018, 5.854], [-6.39, -6.201, 5.854], [-11.482, -1.018, 5.854], [-9.917, -4.945, 6.414], [-9.917, 0.239, 6.414], [-4.824, -4.945, 6.414], [-4.824, 0.239, 6.414], [-15.009, -4.945, 6.414], [-7.562, -2.421, 6.657], [-7.562, 2.762, 6.657], [-2.47, -2.421, 6.657], [-7.562, -7.605, 6.657], [-12.654, -2.421, 6.657], [-6.056, -3.638, 7.155], [-6.056, 1.546, 7.155], [-11.149, 1.546, 7.155], [-6.056, -8.822, 7.155], [-11.149, -3.638, 7.155], [-9.146, -1.313, 7.583], [-9.146, 3.871, 7.583], [-4.054, -1.313, 7.583], [-9.146, -6.497, 7.583], [-4.054, -6.497, 7.583], [-8.776, -3.982, 8.057], [-8.776, 1.202, 8.057], [-3.684, -3.982, 8.057], [-3.684, 1.202, 8.057], [-13.869, -3.982, 8.057], [-6.828, -1.676, 8.587], [-11.92, -6.86, 8.587], [-1.736, -1.676, 8.587], [-6.828, -6.86, 8.587], [-11.92, -1.676, 8.587], [-5.155, -2.812, 8.974], [-5.155, 2.372, 8.974], [-10.248, 2.372, 8.974], [-5.155, -7.996, 8.974], [-10.248, -2.812, 8.974], [-8.012, -0.236, 9.362], [-13.104, -5.42, 9.362], [-2.92, -0.236, 9.362], [-8.012, -5.42, 9.362], [-2.92, -5.42, 9.362], [-6.357, -4.257, 9.732], [-6.357, 0.927, 9.732], [-11.449, 0.927, 9.732], [-6.357, -9.44, 9.732], [-11.449, -4.257, 9.732], [-9.597, -1.34, 10.377], [-9.597, 3.844, 10.377], [-4.505, -1.34, 10.377], [-9.597, -6.524, 10.377], [-4.505, -6.524, 10.377], [-9.126, -3.865, 10.708], [-9.121, 1.324, 10.714], [-4.03, -3.86, 10.704], [-4.029, 1.319, 10.72], [-14.211, -3.87, 10.708], [-7.247, -0.943, 11.247], [-12.336, -6.135, 11.246], [-2.154, -0.942, 11.251], [-7.25, -6.123, 11.248], [-12.334, -0.953, 11.239], [-5.596, -4.969, 11.595], [-5.603, 0.22, 11.611], [-10.694, 0.216, 11.595], [-0.508, 0.215, 11.603], [-10.69, -4.981, 11.595], [-8.466, -2.365, 11.988], [-8.461, 2.823, 12.011], [-3.382, -2.355, 12.001], [-8.444, -7.554, 12.002], [-13.552, -2.373, 11.989], [-6.804, -3.531, 12.4], [-6.786, 1.661, 12.439], [-11.899, 1.646, 12.409], [-6.745, -8.674, 12.394], [-11.864, -3.523, 12.409], [-9.961, -1.244, 12.952], [-9.962, 3.95, 12.975], [-4.888, -1.236, 12.967], [-9.946, -6.427, 12.955], [-4.849, -6.424, 12.944], [-9.525, -3.883, 13.451], [-9.558, 1.278, 13.424], [-4.464, -3.895, 13.409], [-4.443, 1.285, 13.469], [-14.599, -3.898, 13.455], [-7.592, -1.54, 13.865], [-7.57, 3.642, 13.881], [-2.505, -1.565, 13.867], [-7.572, -6.757, 13.884], [-12.664, -1.553, 13.85], [-6.036, -2.752, 14.232], [-6.021, 2.426, 14.284], [-11.156, 2.407, 14.253], [-6.012, -7.973, 14.281], [-11.12, -2.758, 14.242], [-8.804, -0.207, 14.611], [-13.901, -5.413, 14.659], [-3.672, -0.196, 14.671], [-8.765, -5.403, 14.607], [-3.694, -5.399, 14.578], [-7.158, -4.164, 15.158], [-7.205, 1.014, 15.171], [-2.13, -4.16, 15.173], [-2.013, 0.934, 15.05], [-12.226, -4.19, 15.151], [-4.906, -1.687, 15.538], [-10.088, -6.646, 15.508], [-9.978, 3.49, 15.523], [-4.956, -6.652, 15.52], [-10.09, -1.482, 15.52], [-10.694, -1.344, 17.759], [-14.997, -0.67, 17.735], [-15.251, -4.392, 17.478], [-14.897, -8.118, 17.526], [-17.596, 0.821, 17.505], [-17.342, -2.343, 18.518], [-17.312, -6.325, 18.334], [-17.626, -9.399, 17.624], [-18.069, 3.502, 18.506], [-20.005, -0.872, 17.729], [-19.444, -4.144, 17.507], [-20.113, -7.417, 17.752], [-12.256, -3.847, 17.464], [-12.615, -6.537, 18.621], [-22.362, -4.227, 17.524], [-10.806, -1.391, 21.019], [-13.878, -2.461, 19.976], [-14.451, -5.486, 20.917], [-15.145, -8.641, 20.848], [-16.132, -0.359, 21.1], [-16.767, -3.486, 21.247], [-17.533, -6.641, 21.236], [-13.161, 0.577, 20.902], [-18.577, 1.626, 20.974], [-19.265, -1.398, 20.97], [-19.775, -4.534, 20.501], [-15.484, 2.762, 20.946], [-21.661, 0.77, 21.08], [-22.155, -2.57, 21.223], [-22.935, -5.534, 21.167], [-9.363, -0.03, 23.835], [-12.419, -1.067, 23.835], [-13.098, -4.178, 23.835], [-13.777, -7.288, 23.835], [-14.795, 1.006, 23.835], [-15.474, -2.104, 23.835], [-16.153, -5.214, 23.835], [-16.832, -8.325, 23.835], [-17.172, 3.08, 23.835], [-17.851, -0.03, 23.835], [-18.53, -3.141, 23.835], [-19.208, -6.251, 23.835], [-20.227, 2.043, 23.835], [-20.906, -1.067, 23.835], [-21.585, -4.178, 23.835], [-11.295, 0.181, 26.534], [-14.35, -0.856, 26.534], [-15.029, -3.966, 26.534], [-15.708, -7.077, 26.534], [-16.727, 1.218, 26.534], [-17.406, -1.893, 26.534], [-18.085, -5.003, 26.534], [-13.671, 2.254, 26.534], [-19.103, 3.291, 26.534], [-19.782, 0.181, 26.534], [-20.461, -2.93, 26.534], [-21.14, -6.04, 26.534], [-11.974, -2.93, 26.534], [-12.653, -6.04, 26.534], [-23.516, -3.966, 26.534]]}, "structure_relaxed_by_DFT": {"cell_angstrom": [[-10.185, 5.184, 0.0], [-5.092, -10.368, 0.0], [0.0, 0.0, 32.034]], "elements": ["O", "O", "O", "O", "O", "O", "O", "O", "O", "O", "Hf", "Hf", "Hf", "Hf", "Hf", "Hf", "Hf", "Hf", "Hf", "Hf", "O", "O", "O", "O", "O", "O", "O", "O", "O", "O", "O", "O", "O", "O", "O", "O", "O", "O", "O", "O", "Hf", "Hf", "Hf", "Hf", "Hf", "Hf", "Hf", "Hf", "Hf", "Hf", "O", "O", "O", "O", "O", "O", "O", "O", "O", "O", "O", "O", "O", "O", "O", "O", "O", "O", "O", "O", "Hf", "Hf", "Hf", "Hf", "Hf", "Hf", "Hf", "Hf", "Hf", "Hf", "O", "O", "O", "O", "O", "O", "O", "O", "O", "O", "O", "O", "O", "O", "O", "O", "O", "O", "O", "O", "Hf", "Hf", "Hf", "Hf", "Hf", "Hf", "Hf", "Hf", "Hf", "Hf", "O", "O", "O", "O", "O", "O", "O", "O", "O", "O", "In", "In", "In", "In", "In", "In", "In", "In", "In", "In", "In", "In", "In", "In", "In", "In", "In", "In", "In", "In", "In", "In", "In", "In", "In", "In", "In", "In", "In", "In", "In", "In", "In", "In", "In", "In", "In", "In", "In", "In", "In", "In", "In", "In", "In", "In", "In", "In", "In", "In", "In", "In", "In", "In", "In", "In", "In", "In", "In", "In"], "positions_angstrom": [[-8.697, -3.67, 5.5], [-8.697, 1.514, 5.5], [-3.605, -3.67, 5.5], [-3.605, 1.514, 5.5], [-13.789, -3.67, 5.5], [-6.39, -1.018, 5.854], [-11.482, -6.201, 5.854], [-1.298, -1.018, 5.854], [-6.39, -6.201, 5.854], [-11.482, -1.018, 5.854], [-9.917, -4.945, 6.414], [-9.917, 0.239, 6.414], [-4.824, -4.945, 6.414], [-4.824, 0.239, 6.414], [-15.009, -4.945, 6.414], [-7.562, -2.421, 6.657], [-7.562, 2.762, 6.657], [-2.47, -2.421, 6.657], [-7.562, -7.605, 6.657], [-12.654, -2.421, 6.657], [-6.056, -3.638, 7.155], [-6.056, 1.546, 7.155], [-11.149, 1.546, 7.155], [-6.056, -8.822, 7.155], [-11.149, -3.638, 7.155], [-9.146, -1.313, 7.583], [-9.146, 3.871, 7.583], [-4.054, -1.313, 7.583], [-9.146, -6.497, 7.583], [-4.054, -6.497, 7.583], [-8.776, -3.982, 8.057], [-8.776, 1.202, 8.057], [-3.684, -3.982, 8.057], [-3.684, 1.202, 8.057], [-13.869, -3.982, 8.057], [-6.828, -1.676, 8.587], [-11.92, -6.86, 8.587], [-1.736, -1.676, 8.587], [-6.828, -6.86, 8.587], [-11.92, -1.676, 8.587], [-5.155, -2.812, 8.974], [-5.155, 2.372, 8.974], [-10.248, 2.372, 8.974], [-5.155, -7.996, 8.974], [-10.248, -2.812, 8.974], [-8.012, -0.236, 9.362], [-13.104, -5.42, 9.362], [-2.92, -0.236, 9.362], [-8.012, -5.42, 9.362], [-2.92, -5.42, 9.362], [-6.357, -4.257, 9.732], [-6.357, 0.927, 9.732], [-11.449, 0.927, 9.732], [-6.357, -9.44, 9.732], [-11.449, -4.257, 9.732], [-9.597, -1.34, 10.377], [-9.597, 3.844, 10.377], [-4.505, -1.34, 10.377], [-9.597, -6.524, 10.377], [-4.505, -6.524, 10.377], [-9.131, -3.854, 10.67], [-9.126, 1.332, 10.675], [-4.028, -3.855, 10.668], [-4.029, 1.326, 10.677], [-14.216, -3.861, 10.667], [-7.262, -0.913, 11.238], [-12.349, -6.104, 11.242], [-2.165, -0.922, 11.241], [-7.265, -6.101, 11.238], [-12.352, -0.924, 11.232], [-5.597, -4.951, 11.61], [-5.593, 0.228, 11.623], [-10.696, 0.239, 11.615], [-0.504, 0.227, 11.62], [-10.685, -4.959, 11.613], [-8.473, -2.348, 12.008], [-8.458, 2.824, 12.023], [-3.36, -2.364, 12.031], [-8.447, -7.556, 12.018], [-13.561, -2.366, 11.999], [-6.801, -3.491, 12.322], [-6.767, 1.695, 12.367], [-11.875, 1.669, 12.388], [-6.74, -8.646, 12.338], [-11.862, -3.486, 12.339], [-9.99, -1.213, 12.939], [-9.96, 3.964, 12.934], [-4.896, -1.234, 12.941], [-9.965, -6.414, 12.94], [-4.875, -6.415, 12.921], [-9.54, -3.89, 13.379], [-9.54, 1.298, 13.374], [-4.488, -3.901, 13.336], [-4.444, 1.284, 13.386], [-14.614, -3.882, 13.38], [-7.637, -1.57, 13.86], [-7.616, 3.577, 13.896], [-2.52, -1.61, 13.872], [-7.6, -6.776, 13.872], [-12.71, -1.579, 13.855], [-6.068, -2.75, 14.21], [-6.029, 2.404, 14.27], [-11.118, 2.404, 14.32], [-6.028, -7.986, 14.287], [-11.13, -2.758, 14.225], [-8.854, -0.184, 14.628], [-13.931, -5.399, 14.622], [-3.702, -0.224, 14.635], [-8.808, -5.417, 14.586], [-3.744, -5.397, 14.556], [-7.17, -4.207, 15.04], [-7.111, 0.908, 15.063], [-2.221, -4.156, 15.088], [-2.072, 0.932, 14.952], [-12.194, -4.236, 15.051], [-4.942, -1.725, 15.5], [-10.072, -6.726, 15.499], [-10.126, 3.713, 15.482], [-5.052, -6.618, 15.494], [-10.083, -1.581, 15.487], [-11.033, -1.426, 17.668], [-15.261, -0.605, 17.64], [-15.256, -4.225, 17.411], [-14.864, -8.918, 17.211], [-17.767, 0.979, 17.384], [-17.559, -2.335, 18.381], [-17.023, -6.553, 18.086], [-17.85, -9.415, 17.507], [-18.444, 3.624, 18.459], [-20.147, -0.816, 17.708], [-19.226, -4.501, 17.525], [-20.273, -7.436, 17.766], [-12.258, -4.042, 17.393], [-12.913, -6.824, 18.166], [-22.07, -4.392, 17.434], [-10.711, -1.257, 20.915], [-13.805, -2.292, 19.755], [-14.416, -5.336, 20.437], [-15.032, -8.54, 20.271], [-16.016, -0.257, 20.903], [-16.67, -3.364, 21.078], [-17.393, -6.554, 21.055], [-13.02, 0.711, 20.72], [-18.502, 1.64, 20.819], [-19.357, -1.304, 20.75], [-19.72, -4.441, 20.474], [-15.385, 2.851, 20.861], [-21.661, 0.94, 20.885], [-22.219, -2.391, 20.978], [-22.799, -5.423, 21.031], [-9.293, -0.096, 23.64], [-12.348, -1.133, 23.64], [-13.027, -4.244, 23.64], [-13.706, -7.354, 23.64], [-14.725, 0.94, 23.64], [-15.404, -2.17, 23.64], [-16.083, -5.28, 23.64], [-16.762, -8.391, 23.64], [-17.101, 3.014, 23.64], [-17.78, -0.096, 23.64], [-18.459, -3.207, 23.64], [-19.138, -6.317, 23.64], [-20.157, 1.977, 23.64], [-20.836, -1.133, 23.64], [-21.514, -4.244, 23.64], [-11.225, 0.115, 26.339], [-14.28, -0.922, 26.339], [-14.959, -4.032, 26.339], [-15.638, -7.142, 26.339], [-16.656, 1.152, 26.339], [-17.335, -1.959, 26.339], [-18.014, -5.069, 26.339], [-13.601, 2.188, 26.339], [-19.033, 3.225, 26.339], [-19.712, 0.115, 26.339], [-20.391, -2.995, 26.339], [-21.07, -6.106, 26.339], [-11.904, -2.995, 26.339], [-12.582, -6.106, 26.339], [-23.446, -4.032, 26.339]]}, "notes_on_the_results": {"warnings": ["The first layer's atoms have moved sideways against one another by 1.0 Å in rms, so that layer has turned or rearranged under the rest of the film, and the results are for that structure. In PET-MAD this placing takes 0.43 J/m² to part, against a median of 0.42 for all 16."]}, "run_times": ["search of a film's placings with PET-MAD (180 atoms): 285 s on 16 vCPUs (AMD EPYC).", "r²SCAN+rVV10 relaxation of a slab, 5 runs (60 to 180 atoms): 22 to 1,020 s each on 16 vCPUs (AMD EPYC, Intel Xeon).", "r²SCAN+rVV10 levels of a slab (180 atoms): 154 s on 16 vCPUs (AMD EPYC)."]}